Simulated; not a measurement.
{"formula": "Rb2Si2O5", "space_group": "C2/c", "property": "band gap under pressure", "method": {"name": "r²SCAN, from cells of slightly less and more volume with the shape and atoms relaxed, at 0 K", "program": "dft", "known_error": "In our tests of r²SCAN on nine mostly stiff crystals without moments, the gap's dE/d ln V was on average 1.0 eV from the measured one and its dE/dP 7 meV per GPa, though a soft crystal's error per GPa can be many times that."}, "notes": ["The remaining notes are on the crystal's structure and ground state.", "The gap in r²SCAN is typically 20 to 30% too narrow, by our tests."], "caution": "Some of these results are doubtful; see the notes after them.", "structure": {"cell": {"a": 10.142, "b": 8.417, "c": 14.752, "beta": 89.79}, "sites": [["Rb", "8f", 0.0799, 0.1132, 0.1038], ["Rb", "8f", 0.1512, 0.4004, 0.5727], ["Si", "8f", 0.1142, 0.2056, 0.8191], ["Si", "8f", 0.1394, 0.4122, 0.2941], ["O", "4e", 0, 0.3482, 0.25], ["O", "4e", 0, 0.8632, 0.25], ["O", "8f", 0.0814, 0.1684, 0.9211], ["O", "8f", 0.1307, 0.3943, 0.7959], ["O", "8f", 0.1683, 0.3349, 0.3888], ["O", "8f", 0.2466, 0.3767, 0.2127]], "relaxed_in": "r²SCAN", "starting_structure": "a calculated one from the Materials Project"}, "values": {"gap_slope_with_pressure_meV_per_GPa": 141, "gap_slope_with_log_volume_eV": -4.75, "least_direct_gap_slope_with_log_volume_eV": -4.75, "hydrostatic_bulk_modulus_GPa": 33.7}, "ground_state": {"method": "r²SCAN", "program": "dft", "energy_above_hull_meV_per_atom": 10, "band_gap_eV": 4.76, "magnetic_order": "none"}, "notes_on_the_results": {"notes": ["With 2% less and more volume (steps of 0.02 in ln V), and the shape and atoms relaxed, the pressure changes by +0.65 and −0.70 GPa, which is a bulk modulus of 33.7 GPa. Each 1% of volume changes a by 0.21%, b by 0.44% and c by 0.35%, and the angles too.", "The r²SCAN gap changes by +99 meV when squeezed and by −91 meV when stretched, so dE/d ln V is −4.75 eV and dE/dP is 141.0 meV per GPa.", "The gap stays direct, so the least direct gap has nearly the same slope.", "A small strain leads to a lower energy, so the structure may be unstable, and these results are for it with its symmetry kept.", "The remaining notes are on the crystal's structure and ground state.", "The crystal's relaxation moved far from the starting structure.", "The crystal lies 10 meV per atom above another structure of this formula, one built by analogy with a form of Cs₂Si₂O₅, in space group P2_1/c."]}, "run_times": {"this_property": ["r²SCAN relaxation in a fixed cell, 9 runs (36 atoms, 75 k-points): from 35 s (5 steps) to 55 s (7 steps) on 16 vCPUs (AMD EPYC), summing to 6.6 min.", "r²SCAN single point with band energies, 3 runs (36 atoms, 16 k-points, bands at 34 k-points): 15 to 17 s each on 16 vCPUs (AMD EPYC), summing to 49 s.", "Together these used 2.0 vCPU-hours."]}}